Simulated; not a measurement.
{"formula": "FePt8Zn2", "space_group": "C2/m", "property": "relaxed structure and formation energy", "method": {"name": "r²SCAN", "program": "our DFT code", "known_error": "On magnetic metals in our tests, it missed measured formation enthalpies by 0.08 eV per atom and volumes by 2% on average. Its competing phases and elements may have used any of our builds. Put on one zero, their energies agreed within 0.13 meV per atom in nine of ten, but about one magnetic run in fifty ended in another state."}, "notes": ["A learned potential took the relaxation's first steps, and DFT finished it. No distortion of lower symmetry was looked for, except any that an order of spins or orbitals brings, so the crystal may be unstable against one.", "The values with spin–orbit coupling rest on a further run, with no atom moved and the spins started along c. All the others leave it out. In our tests on six compounds, our DFT code and VASP differed by 0.01 eV per atom on average in the coupling's effect on the formation energy.", "The hull is built from a list of measured and predicted phases of these elements, in the same method. Most of those were relaxed by a learned potential and then loosely by DFT, which in a few left the potential's cell as it was.", "In our tests the cohesive energies of 22 transition metals missed by 0.4 eV per atom on average, and a compound carries its elements' errors in proportion.", "The states at the Fermi level are averaged over about 0.1 eV.", "A label such as Pt1 counts that element's sites, in the structure's order.", "The formation energy is relative to ferromagnetic bcc Fe, fcc Pt and hcp Zn.", "Our list of phases has no other structure of this formula, so none was compared.", "r²SCAN puts the magnetic metals Cr, Fe and Co too low in energy beside many of their compounds, so one that has been made can seem unstable, most of all where that element is among its competing phases. In our tests, the formation energies of CoSb, Co₂P, Zr₂Co, HfCo₂, FeGe, FeSi and Cr₃Si lay about 0.1 to 0.2 eV per atom above measured ones, but those of Pt's alloys with Cr or Fe (CrPt₃, FePt, FePt₃ and Fe₃Pt) lay about as far below.", "r²SCAN can give a metal moments that are too large, or that the real one lacks, and can choose the wrong order."], "caution": "Some of these results are doubtful; see the notes after them.", "values": {"formation_energy_eV_per_atom": -0.315, "energy_above_hull_meV_per_atom": 59, "cohesive_energy_eV_per_atom": 5.14, "band_gap_eV": 0.0, "states_at_fermi_level_per_eV_per_atom": 0.8, "unenhanced_sommerfeld_coefficient_mJ_per_K2_per_mol_of_atoms": 1.89, "density_g_per_cm3": 17.89, "volume_Å3_per_atom": 14.74, "magnetic_order": "ferromagnetic", "kind_of_order_is_decided_in_this_method": false, "net_moment_μB_per_formula_unit": 4.44, "formation_energy_with_spin_orbit_eV_per_atom": -0.297, "band_gap_with_spin_orbit_eV": 0.0, "states_at_fermi_level_with_spin_orbit_per_eV_per_atom": 0.76, "dimensions_of_bonding": 3, "is_polar": false, "nearest_neighbours_Å": {"Pt–Zn": 2.65, "Fe–Pt": 2.68}, "neighbours": {"Fe": "12 Pt (2 at 2.68, 2 at 2.72 and 8 at 2.78 Å) [cuboctahedron]", "Pt1": "3 Zn (2 at 2.70 and 1 at 2.72 Å), 8 Pt at 2.72 to 2.89 Å and 1 Fe at 2.72 Å [cuboctahedron]", "Pt2": "3 Zn (1 at 2.65 and 2 at 2.80 Å), 1 Fe at 2.68 Å and 8 Pt at 2.74 to 2.80 Å [cuboctahedron]", "Pt3": "3 Zn (1 at 2.70 and 2 at 2.72 Å), 7 Pt at 2.72 to 2.79 Å and 2 Fe at 2.78 Å [cuboctahedron]", "Pt4": "1 Zn at 2.69 Å, 9 Pt at 2.73 to 2.82 Å and 2 Fe at 2.78 Å [cuboctahedron]", "Zn": "10 Pt at 2.65 to 2.80 Å and 2 Zn at 2.86 Å [cuboctahedron]"}, "shortest_distances_of_other_pairs_Å": {"Fe–Zn": 3.84, "Fe–Fe": 3.94}, "lowest_mixture_of_other_formulas": [{"formula": "FePt6Zn", "space_group": "P4/mmm", "share_of_atoms": 0.727, "formation_energy_eV_per_atom": -0.344, "structure_is_from": "OQMD"}, {"formula": "Pt3Zn", "space_group": "Pm-3m", "share_of_atoms": 0.182, "formation_energy_eV_per_atom": -0.364, "structure_is_from": "the Materials Project"}, {"formula": "PtZn", "space_group": "P4/mmm", "share_of_atoms": 0.091, "formation_energy_eV_per_atom": -0.632, "structure_is_from": "the Materials Project"}], "energy_above_that_mixture_meV_per_atom": 59}, "structure": {"cell": {"a": 13.914, "b": 3.942, "c": 6.165, "beta": 106.4}, "sites": [["Fe", "2a", 0, 0, 0], ["Pt", "4i", 0.0957, 0, 0.4505], ["Pt", "4i", 0.1792, 0, 0.9196], ["Pt", "4i", 0.3604, 0, 0.8091], ["Pt", "4i", 0.4544, 0, 0.2727], ["Zn", "4i", 0.2752, 0, 0.3574]], "relaxed_in": "r²SCAN", "before_relaxation": {"source": "a calculated one from the Alexandria database", "space_group": "C2/m", "cell": {"a": 14.036, "b": 3.967, "c": 6.222, "beta": 106.31}, "sites": [["Fe", "2a", 0, 0, 0], ["Pt", "4i", 0.0954, 0, 0.4505], ["Pt", "4i", 0.1795, 0, 0.9176], ["Pt", "4i", 0.3617, 0, 0.8119], ["Pt", "4i", 0.4546, 0, 0.2723], ["Zn", "4i", 0.2748, 0, 0.3579]]}}, "notes_on_the_results": {"notes": ["The magnetic order is undecided, since the lowest states are too close to rank with confidence."]}, "run_times": {"relaxation_and_ground_state": ["The learned potential PET-OMat, first guess at the structure, which DFT may not use (11 atoms): 7 s on 4 vCPUs (Intel Xeon).", "Our DFT code, r²SCAN single point, 2 runs (11 atoms): 36 s (336 k-points, light settings) and 38 s (72 k-points, spin-polarised) on 4 vCPUs (Intel Xeon).", "Our DFT code, r²SCAN single point, 15 runs (spin-polarised): from 13 s (11 atoms, 288 k-points, light settings) to 5.0 min (44 atoms, 160 k-points) on 16 vCPUs, summing to 15 min.", "Our DFT code, r²SCAN relaxation, 5 runs (spin-polarised): from 27 s (11 atoms, 600 k-points, 4 steps) to 3.6 min (44 atoms, 80 k-points, 4 steps) on 16 vCPUs, summing to 7.9 min.", "Our DFT code, r²SCAN single point with band energies (11 atoms, 640 k-points, bands at 404 k-points, spin-polarised): 67 s on 16 vCPUs (Intel Xeon).", "Our DFT code, r²SCAN single point with density of states (11 atoms, 135 k-points, 1,080-point k-mesh for the density of states, spin-polarised): 30 s on 16 vCPUs (Intel Xeon).", "Our DFT code, r²SCAN+SOC single point with density of states (11 atoms, 135 k-points, 1,080-point k-mesh for the density of states): 51 s on 16 vCPUs (AMD EPYC).", "Together these used 6.9 vCPU-hours."]}}